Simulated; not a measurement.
{"formula": "Sb3SBr7", "space_group": "Cm", "property": "refractive index and optical absorption", "method": {"name": "r²SCAN+rVV10 by independent particles, moved to HSE06's gap, without excitons, local fields, phonons or spin–orbit coupling", "program": "dft", "known_error": "In our tests on 54 crystals with direct gaps over 1.2 eV, it missed the refractive index measured below the gap by 3% on average, while Abbe numbers were about a quarter too high, and absorption near the edge was often only half the measured."}, "notes": ["Local fields would lower the index and the absorption most for light polarised perpendicular to its layers. In our tests on four layered semiconductors, that index less the one within the layers was 0.2 to 0.6 too high, so a large birefringence may be half the real one, and a small one many times too small or of the wrong sign. If p, d or f levels of Sb form a band edge, spin–orbit coupling mixes them, which can brighten a weak or forbidden transition, though not one that parity forbids, and can shrink the spread between polarisations.", "The onsets share the error of HSE06's gap. In our tests on 31 oxides and halides of Zn, Cd, Ga, In, Ge, Sn or Sb, HSE06's gap was nearly always narrower than the measured one, by 0.55 eV on average.", "Coordinates of k are in the reciprocal axes of the conventional cell.", "The remaining notes are on the crystal's structure and ground state.", "The gap of a halide in r²SCAN+rVV10 is typically 25 to 35% too narrow, by our tests."], "caution": "Some of these results are doubtful; see the notes after them.", "values": {"refractive_index_at_long_wavelengths": 2.43, "electronic_permittivity": 5.9, "refractive_index_at_589_nm": 2.64, "refractive_index_at_589_nm_by_polarisation": {"at 17° from c": 2.49, "at 58° from a": 2.68, "along b": 2.74}, "birefringence_at_long_wavelengths": 0.193, "birefringence_at_589_nm": 0.252, "abbe_number": null, "onset_of_direct_absorption_at_1_per_μm_eV": 2.84, "onset_above_band_gap_eV": 0.33, "onset_of_direct_absorption_at_10_per_μm_eV": 3.24, "direct_absorption_at_589_nm_per_μm": 0, "efficiency_of_an_ideal_solar_cell_0.5_μm_thick_by_direct_absorption_percent": 5.8}, "structure": {"cell": {"a": 12.54, "b": 8.013, "c": 9.503, "beta": 131.22}, "sites": [["Sb", "2a", 0, 0, 0], ["Sb", "4b", 0.2572, 0.2432, 0.4759], ["S", "2a", 0.0639, 0, 0.315], ["Br", "2a", 0.4721, 0, 0.6537], ["Br", "2a", 0.5527, 0, 0.3198], ["Br", "2a", 0.9823, 0, 0.6449], ["Br", "4b", 0.2449, 0.2594, 0.1929], ["Br", "4b", 0.313, 0.2605, 0.8652]], "relaxed_in": "r²SCAN+rVV10", "starting_structure": "a calculated one from the Alexandria database"}, "ground_state": {"method": "r²SCAN+rVV10", "program": "dft", "energy_above_hull_meV_per_atom": 34, "magnetic_order": "none"}, "notes_on_the_results": {"notes": ["Every transition is moved up by 0.47 eV, which makes the least direct gap 2.77 eV, as in HSE06. The band gap in HSE06 is 2.51 eV, and without phonons nothing is absorbed between the two.", "The transition across r²SCAN+rVV10's least direct gap, at the zone-boundary point k = (1, 0, −0.5), is weak: its Kane energy 2|p|²/m is 0.91 eV, as a mean over polarisations. The first transition at that point whose mean Kane energy is 1 eV or more lies 0.96 eV higher.", "Some polarisation reaches 1 per μm at 2.79 eV, and at 2.90 eV all of them do, a spread of 0.12 eV. The first polarisation lies at 10° from a and the last at 31° from c, 90° apart.", "Up to 10 eV, the mean ε₂, smoothed by 0.1 eV, has a peak of 10 at 5.0 eV.", "The mean index rises by 0.2066 from 656 to 486 nm, for an Abbe number of 7.9, which doesn't count, since with phonons the crystal would absorb some of that light across its indirect gap.", "Sunlight (AM1.5G) offers 6.0 mA/cm² above the band gap of 2.51 eV, of which a film 500 nm thick on a mirror, with no reflection at its front, absorbs 2.9 by direct transitions. With only the radiative loss of a perfect absorber with that gap, a film's efficiency would be 5.8%.", "Spin–orbit coupling, which is left out, narrows the least direct gap by 0.10 eV, and may move the onsets by as much."]}, "run_times": {"this_property": ["HSE06 single point with band energies (11 atoms, 3×3×3 k-mesh, bands at 8 k-points): 24 s on 16 vCPUs (AMD EPYC).", "r²SCAN+rVV10 single point with independent-particle optics (11 atoms, 45 k-points, 113 bands, k·p interpolation between the k-points): 79 s on 4 vCPUs (Intel Xeon).", "r²SCAN+rVV10 single point with independent-particle optics (11 atoms, 45 k-points, 1 k-point for the optics, 22 empty bands): 78 s on 4 vCPUs (Intel Xeon).", "Together these used 17 vCPU-minutes."]}}